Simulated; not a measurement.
{"formula": "LiTa3B8", "space_group": "P6/mmm", "property": "plasma frequency and Fermi velocity", "method": {"name": "r²SCAN", "program": "The DFT code and BoltzTraP2 26.3.1", "known_error": "In our tests on 28 metals, its plasma frequencies missed the measured ones by 13% in the median and were mostly too high, most of all in the magnets Fe and FeSn, at 1.7 and 2.6 times the measured."}, "notes": ["BoltzTraP2 interpolated the bands from 364 irreducible k-points. The sums over the Fermi surface are at 300 K, without spin–orbit coupling. The plasma frequency is Drude's, unscreened. All electrons are taken to have one mean free path λ, which isn't calculated. Correlations that make electrons heavier are left out."], "values": {"plasma_frequency_eV": 5.8, "rms_fermi_velocity_1e5_m_per_s": 7.65, "resistivity_times_mean_free_path_1e-16_ohm_m2": 11.7, "lowest_plasma_frequency_eV": 2.37, "highest_plasma_frequency_eV": 6.9, "resistivity_times_mean_free_path_along_best_axis_1e-16_ohm_m2": 8.35, "resistivity_times_mean_free_path_along_worst_axis_1e-16_ohm_m2": 58.9}, "structure": {"cell": {"a": 3.06, "c": 13.603}, "sites": [["Li", "1a", 0, 0, 0], ["Ta", "1b", 0, 0, 0.5], ["Ta", "2e", 0, 0, 0.2579], ["B", "4h", "1/3", "2/3", 0.134], ["B", "4h", "1/3", "2/3", 0.3778]], "relaxed_in": "r²SCAN", "starting_structure": "a calculated one, made by putting other elements into a structure from the Materials Project or the Crystallography Open Database and relaxing it with the learned potential PET-OMat"}, "ground_state": {"method": "r²SCAN", "program": "dft", "energy_above_hull_meV_per_atom": 62, "magnetic_order": "none"}, "notes_on_the_results": {"notes": ["The plasma frequency is 6.90 eV in the ab plane and 2.37 along c, with a root mean square of 5.80. On their own k-mesh, these sums have 0.20 states per eV and atom at the Fermi level.", "The resistivity times λ is 8.35 × 10⁻¹⁶ Ω m² in the ab plane and 58.9 along c, with a harmonic mean of 11.7."]}, "run_times": {"this_property": ["r²SCAN single point with band energies (12 atoms, 507 k-points, bands at 81 k-points): 18 s on 4 vCPUs (Intel Xeon).", "r²SCAN single point with band energies, 4 runs (12 atoms, 507 k-points): from 8 s (bands at 364 k-points) to 19 s (bands at 320 k-points) on 16 vCPUs (Intel Xeon), summing to 56 s.", "BoltzTraP2, band interpolation and Boltzmann transport, 3 runs (12 atoms, 4 bands): from 6 s (81 irreducible k-points) to 8 s (364 irreducible k-points) on 4 vCPUs (AMD EPYC), summing to 20 s.", "Together these used 17 vCPU-minutes."]}}